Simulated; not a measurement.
{"formula": "Ca3Ni2O6", "space_group": "I4/mmm", "property": "magnetic ordering temperature, exchange couplings and magnons", "method": {"name": "r²SCAN linear response, with a classical Monte Carlo", "program": "The DFT code and UppASD 6.0.2"}, "notes": ["The spins are turned slightly, with all the electrons free to relax, and the energy is mapped on E = −Σ J e·e over pairs of unit vectors, so a positive J favours parallel spins.", "The response leaves out the U with which the crystal was relaxed.", "The Curie–Weiss temperature is much rougher than an ordering temperature, and can have the wrong sign where couplings compete.", "A coupling's neighbours are the number of such pairs that an atom of its first site has, on average.", "An element's sites are numbered as they come in the structure.", "The remaining notes are on the crystal's structure and ground state.", "r²SCAN+U can choose the wrong magnetic order, or give one to a crystal that really has none."], "caution": "Some of these results are doubtful; see the notes after them.", "structure": {"cell": {"a": 3.702, "c": 18.864}, "sites": [["Ca", "2a", 0, 0, 0], ["Ca", "4e", 0, 0, 0.1817], ["Ni", "4e", 0, 0, 0.4014], ["O", "4e", 0, 0, 0.3008], ["O", "8g", 0, 0.5, 0.0826]], "relaxed_in": "r²SCAN+U (U = 2.4 eV on Ni)", "starting_structure": "a guess, made by putting other elements into a known structure and scaling its cell"}, "values": {"neel_temperature_K": 197, "mean_field_temperature_K": 240, "curie_weiss_temperature_K": 165, "model_keeps_the_order": true, "magnon_bandwidth_meV": 172, "fastest_magnon_speed_km_per_s": 26, "slowest_magnon_speed_km_per_s": 19, "mean_spins_with_what_they_induce_μB": {"Ni": 0.96}, "chief_couplings": [{"pair": "Ni–Ni", "distance_Å": 3.7, "neighbours": 4, "spins": "parallel", "J_meV": 7.46}, {"pair": "Ni–Ni", "distance_Å": 3.72, "neighbours": 1, "spins": "opposed", "J_meV": -5.0}, {"pair": "Ni–Ni", "distance_Å": 5.24, "neighbours": 4, "spins": "opposed", "J_meV": -0.99}, {"pair": "Ni–Ni", "distance_Å": 5.24, "neighbours": 4, "spins": "parallel", "J_meV": 0.05}, {"pair": "Ni–Ni", "distance_Å": 6.28, "neighbours": 4, "spins": "parallel", "J_meV": 1.75}, {"pair": "Ni–Ni", "distance_Å": 7.4, "neighbours": 4, "spins": "parallel", "J_meV": 3.72}, {"pair": "Ni–Ni", "distance_Å": 8.28, "neighbours": 8, "spins": "parallel", "J_meV": -0.4}, {"pair": "Ni–Ni", "distance_Å": 8.28, "neighbours": 4, "spins": "opposed", "J_meV": 0.06}, {"pair": "Ni–Ni", "distance_Å": 11.1, "neighbours": 4, "spins": "parallel", "J_meV": 0.97}, {"pair": "Ni–Ni", "distance_Å": 11.1, "neighbours": 20, "spins": "opposed", "J_meV": 0.01}]}, "ground_state": {"method": "r²SCAN+U", "program": "dft", "energy_above_hull_meV_per_atom": 98, "magnetic_order": "antiferromagnetic"}, "notes_on_the_results": {"notes": ["An oxide or a halide without a gap is often a false metal, whose couplings can be far from the real crystal's.", "In this calculation it is a metal. The moment on O1 (0.12 μB) counts as induced, and not as a spin. Induced moments are by Hirshfeld's partitioning.", "All of one atom's couplings add up to: Ni +61.9 meV. In such a sum each counts as positive where it favours this order. The model fades them out between 12 and 24 Å, and each sum is of the faded ones, though the chief couplings are given whole. In the model, parallel spins lie 9.7 meV per spin above this order, with the structure held.", "In the model this order is stable against every small turn, so no spiral, canting or other order lies lower.", "Moments this small change their size as they turn, which the model leaves out, so the temperatures may be wrong by a factor of two or more.", "The magnons are from linear spin-wave theory without anisotropy. The higher magnons would be broadened by the electrons' spin flips. The model holds these small moments at a fixed size, so its magnons may be far off.", "The response is on a k-mesh of 507 points, with a smearing of 0.1 eV.", "A metal's distant couplings converge slowly. In our test on 142 metals of up to 16 atoms, by the force theorem, a k-mesh 1.5 times as fine, with the couplings faded out by 36 Å, changed the mean-field temperature by a median 1%. It changed those stiffnesses and magnon speeds that we would give as values by a median 3%, and one in ten by over 14%, and it reversed the order's stability against small turns in 9 of the metals.", "The remaining notes are on the crystal's structure and ground state.", "The crystal lies 98 meV per atom above another structure of this formula, one built by analogy in space group R-3c.", "The Ni ions lie on a symmetry axis and, by a rough count from the net moment, may have their d level partly filled, and no run started from a Jahn–Teller distortion that alternates from ion to ion. So r²SCAN+U could have missed a gap that needs such a distortion, or an order of the orbitals or charges.", "The crystal comes out as a metal with its U, which suits insulators: a U favours moments, and an order of charges or orbitals that would open a gap can be missed."]}, "run_times": {"this_property": ["r²SCAN single point (22 atoms, 50 k-points, spin-polarised, light settings): 25 s on 4 vCPUs (AMD EPYC).", "r²SCAN single point with exchange couplings (22 atoms, 507 k-points, spin-polarised): 11 min on 16 vCPUs (Intel Xeon).", "UppASD, classical Heisenberg Monte Carlo temperature scan with the model's ground state and spin waves (4 spins and 1,794 couplings per cell, supercells of some thousands of spins): 9.4 min on 2 vCPUs (AMD EPYC).", "Together these used 3.4 vCPU-hours."]}}